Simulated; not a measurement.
{"formula": "LaTeS", "space_group": "P4/nmm", "property": "optical response and colour of a metal", "method": {"name": "r²SCAN+rVV10", "program": "dft", "known_error": "In our tests on 21 metals, its reflectance near 633 nm missed the measured one by 4 percentage points in the median, but by 19 to 28 in copper, TiN and AuAl₂, and in an earlier test by 38 in VN."}, "notes": ["The spectrum is that of independent particles, without local fields or spin–orbit coupling. The free electrons' damping isn't calculated, but taken as 0.1 eV. The transitions between bands are smeared by 0.1 eV, and their lifetimes, which would smooth peaks and dips, are left out.", "r²SCAN+rVV10 misplaces the f levels of La, so the transitions from or to them are unreliable.", "The lowest plasmon is taken as the first energy at which ε₁ rises through zero with an ε₂ under 2, or under 5 if that zero is sharp. The strongest peak of energy loss can lie far higher. Over 8 eV ε₁ often grazes zero, so the plasmon can be many eV wide, and another zero could have counted. Its energy hasn't been tested against measurement."], "values": {"unscreened_plasma_energy_of_free_electrons_eV": 5.35, "least_unscreened_plasma_energy_over_polarisations_eV": 1.28, "polarisation_of_plasmon_and_onset": "across c", "lowest_plasmon_eV": 11.22, "interband_onset_eV": null, "reflectance_percent": {"450 nm": 20, "550 nm": 38, "633 nm": 48, "650 nm": 49}, "permittivity_at_633_nm": {"ε1": 0.31, "ε2": 3.5}, "dip_in_reflectance": {"wavelength_nm": 460, "reflectance_percent": 20}, "interband_ε2": {"0.5 eV": 6.4, "0.75 eV": 2.0, "1 eV": 1.2, "1.25 eV": 1.9, "1.5 eV": 2.3, "2 eV": 3.0, "3 eV": 3.4, "5 eV": 10}, "colour_CIELAB": {"L*": 68, "a*": 5, "b*": 26, "C*": 26}, "sunlight_absorbed_by_an_opaque_piece_percent": 49, "daylight_through_a_10_nm_film_percent": 61, "width_of_hyperbolic_range_eV": 1.51, "absorption_of_a_small_sphere_in_water_um2_per_um3": {"400 to 700 nm": 25, "700 to 1350 nm": 6.2}, "mean_interband_ε2_from_800_to_2500_nm": 2.2}, "structure": {"origin_choice": 2, "cell": {"a": 4.333, "c": 8.63}, "sites": [["La", "2c", 0.25, 0.25, 0.3023], ["Te", "2a", 0.75, 0.25, 0], ["S", "2c", 0.25, 0.25, 0.6334]], "relaxed_in": "r²SCAN+rVV10", "starting_structure": "a calculated one from the Alexandria database"}, "ground_state": {"method": "r²SCAN+rVV10", "program": "dft", "energy_above_hull_meV_per_atom": 64, "magnetic_order": "none"}, "notes_on_the_results": {"notes": ["A reflectance is a flat surface's at normal incidence, and the colour is that of its mirror reflection in daylight. They and ε are means over polarisations. The film is free-standing, and the sunlight is AM1.5G. The sphere is far smaller than the wavelength, and a value for a range is a mean over photon energy. The dip is the lowest clear local minimum from 390 to 750 nm, and its place is only rough.", "The crystal is so anisotropic that the film is calculated from the whole tensor of ε, and not from its mean. The film's value is the daylight that passes through flat grains which are much wider than the wavelength, averaged over all their orientations, for unpolarised light that falls face on. A single crystal 10 nm thick would pass 53 to 69%, depending on its orientation. A film whose grains are far smaller than its thickness would pass 61%, by Bruggeman's effective medium. We haven't tested either model of the grains against a measured film, and grains of a size between them can give a value outside both.", "The free electrons' plasma energy is 5.35 eV (6.5 across c and 1.3 along c). The plasmon is given for light polarised across c, where the crystal conducts best. That polarisation's ε₁ first rises through zero at 2.48 eV, but with an ε₂ of 2.7 that is too damped to count as a plasmon. With such a loss a zero counts only if its width is under a fifth of its energy, and this one's width is 0.59 eV. The lowest zero that is sharp, or has little loss, is the plasmon at 11.22 eV.", "Up to 8 eV, the mean ε₂ of the transitions between bands has local peaks of 3.4 at 1.8 eV, 11 at 3.8 eV and 10 at 5.0 eV. For light polarised across c, the ε₂ of the transitions between bands is already over 1 at 0.3 eV, the lowest energy that is looked at, so no onset is given. A clear window, in which it stays under 1 just above the plasmon, is looked for only where the plasmon lies under 5 eV.", "At 633 nm, by axis, ε is −4.5 + 4.4i across c and 9.9 + 1.6i along c. Depending on the polarisation, it reflects 59% across c and 27% along c, a contrast of 31 points by the unrounded values.", "Between 0.5 and 5 eV, a small sphere of it in water absorbs with its most prominent peak at 2.19 eV, where its cross-section for each volume is 41 μm² per μm³ and ε is −2.5 + 3.5i for the polarisation that absorbs most. The sphere's plasmon needs ε₁ near −3.5 and a small ε₂.", "From 0.46 eV to 1.97 eV the crystal is hyperbolic: ε₁ is negative for one polarisation and positive for another, and in both larger in size than ε₂. The loss matters least at 0.96 eV, where ε is −40 + 6.4i across c and 8.1 + 0.47i along c. Its lower end is set by the positive ε₁, and just beyond it ε is 1.7 + 2.1i along c. Its upper end is set by the negative ε₁, and just beyond it ε is −4.3 + 4.3i across c."]}, "run_times": {"this_property": ["r²SCAN+rVV10 single point with independent-particle optics (6 atoms, 384 k-points, 192-point k-mesh for the optics, 103 bands, k·p interpolation between the k-points): 87 s on 4 vCPUs (AMD EPYC)."]}}